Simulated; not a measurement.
{"formula": "ErOs2Si2", "space_group": "I4/mmm", "property": "Bader charges", "method": {"name": "r²SCAN, with Bader's analysis of the density", "program": "our DFT code", "known_error": "In our tests on ten compounds of lanthanides with 4f in the core, our DFT code's charge on the lanthanide was 0.03 to 0.08 e higher than VASP's, and no other element's differed by more."}, "notes": ["A Bader charge is not an oxidation state: in a salt it's usually smaller, and in an alloy it also counts how the atoms share the space.", "Our own script averages the atoms' charges, and gives any maximum of the density on a bond between two like atoms of a non-metal or metalloid to those atoms.", "Electrons between the atoms, as in an electride, count as an atom's unless the density has a maximum there.", "The values leave out spin–orbit coupling.", "The remaining notes are on the crystal's structure and ground state.", "Er is calculated as trivalent, with its 4f electrons held in the core, so their moment and levels are left out. Its PAW file is pslibrary's, regenerated with an added f projector that was set by agreement with VASP.", "The ground state's values with spin–orbit coupling are our DFT code's without it, plus the changes that VASP finds in r²SCAN, since our DFT code can't add it with our PAW files that hold 4f electrons in the core."], "structure": {"cell": {"a": 4.151, "c": 9.541}, "sites": [["Er", "2a", 0, 0, 0], ["Os", "4d", 0, 0.5, 0.25], ["Si", "4e", 0, 0, 0.3718]], "relaxed_in": "r²SCAN", "starting_structure": "a measured one from the Crystallography Open Database"}, "values": {"mean_charges_e": {"Er": 1.74, "Os": -1.58, "Si": 0.71}, "mean_basin_volumes_Å3": {"Er": 14.9, "Os": 21.7, "Si": 12.0}}, "ground_state": {"method": "r²SCAN", "program": "our DFT code", "energy_above_hull_meV_per_atom": 0, "magnetic_order_without_4f_moments": "none"}, "run_times": {"this_property": ["Our DFT code, r²SCAN single point with Bader charges (5 atoms, 1,152 k-points): 29 s on 4 vCPUs (AMD EPYC)."]}}